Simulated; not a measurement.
{"material": "amorphous SiO₂/largely crystalline HfO₂ with an oxide layer of 75% Hg and 25% Ta", "family": "dipole layers between amorphous silica and largely crystalline hafnia", "design": {"dopant": "Hg", "codopant": "Ta", "share": 25}, "added_cations_1e14_per_cm2": {"Hg": 5.44, "Ta": 1.81}, "method": "Learned potentials made this structure. NEP89 quenched the two films, and PET-MAD relaxed them, and then, with every mass set to 25 u, melted the middle of the stack at 5000 K, held it at 3200 K for 4.5 ps, cooled it to 1400 K in 9 ps and then to 100 K, and relaxed it. r²SCAN at 500 eV (PAW, Γ point, dipole correction) then relaxed it for up to 12 steps, towards 0.12 eV/Å. Atoms tagged 0 stayed where the potentials put them, and those tagged 2 moved as one body. The undoped stacks' and crystalline oxides' values were calculated beforehand in the DFT code, with the same PAW files. A threshold shift is the vacuum step of a blank, which is the same stack with a layer of HfO₂, less this stack's.", "check_against_measurements": "This method missed its check: for six elements, differences between mean shifts were 0.32 V off, where 0.25 was allowed and predicting no change gives 0.44. That supports a large change's direction, and not its size. The other quantities are unchecked. No measured shift was compared for Hg.", "limits": "There is no silicon channel, gate metal or fixed charge, and the layer was put at the interface by hand. The potentials have no explicit long-range electrostatics. PET-MAD's energies favour large dipoles more than r²SCAN's do, so it probably exaggerates differences between layers. The slab's free faces can set its gap. The melt's height is fixed by an assumed volume for each oxide, which the added thickness mostly repeats.", "note": "This is one small glass. Its step scatters from glass to glass by 0.6 to 1.2 V, depending on the layer, so only the mean of many is a prediction. A state's shares are as the DFT code divides it among the atoms, and another division would give other shares.", "zero_of_the_shifts": "The blank only adds HfO₂ to HfO₂, which should shift nothing, yet its vacuum step lies 0.26 ± 0.05 V from that of the stack with no layer, for an unknown cause. So the zero of these shifts is unsure by about that much, and those from the blank were mostly more negative than the measured ones.", "r2SCAN": {"vacuum_step_hafnia_less_silica_eV": -1.329, "slab_gap_eV": 2.208, "highest_filled_state_shares": {"O": 0.94, "Si": 0.0, "Hf": 0.05, "Hg": 0.01, "Ta": 0.0}, "lowest_empty_state_shares": {"O": 0.52, "Si": 0.01, "Hf": 0.05, "Hg": 0.42, "Ta": 0.01}, "threshold_shift_V": -0.346, "largest_force_left_eV_per_angstrom": 0.202, "dopants": {"Hg": {"effective_coordination_number": 2.3, "oxygen_bond_angstrom": 2.075, "share_of_its_oxygens_on_Si": 0.27, "share_of_its_oxygens_on_Hf": 0.64}, "Ta": {"effective_coordination_number": 4.66, "oxygen_bond_angstrom": 1.904, "share_of_its_oxygens_on_Si": 0.22, "share_of_its_oxygens_on_Hf": 0.56}}, "Si_O_Si_bridges": 45, "oxygens_on_one_Si": 6, "O_O_bonds": 0}, "structure_from_the_learned_potentials": {"cell_angstrom": [10.5, 10.5, 30.0], "elements": "O O O Si O O O Si Si Si O O O O Si O O O O O O O O O O Si Si O O O Si Si O Si O O Si O O O Si Si Si O Si O O Si O O O O O O O O Si O Si O O Si Si O Si O Si Si O Si O O O Hf O O Hf O O Hf O O O Hf O O Hf Hf Hf O O Hf Hf O O O Hf Hf O O O O O O O Hf O Hf Hf Hf O O O O O O O Hf O O Hf O O Hf O Hf O O O Hf Hf O Hf O O O O O O O O Hf Hf O Hg O Ta Ta Hg O O O Hg O Hg O O O O O O Hg Hg", "tags": "1001110110101101100000101001101011100010000010100111001000101100001101112212211111121222211122112122221221111212122211112211211111112121122221211111111111111111111", "positions_angstrom": [[6.486, 1.192, 12.106], [8.244, 7.063, 5.487], [1.873, 1.411, 7.306], [3.649, 4.111, 12.425], [3.218, 5.645, 12.787], [2.305, 6.273, 10.495], [1.326, 9.439, 7.575], [7.112, 6.633, 10.999], [9.858, 2.66, 9.945], [7.905, 9.722, 8.782], [7.502, 3.537, 12.153], [9.821, 8.393, 6.765], [4.374, 6.539, 16.502], [2.438, 3.064, 12.798], [4.308, 3.884, 6.695], [2.284, 0.527, 12.087], [6.08, 2.792, 10.034], [9.495, 9.501, 9.112], [7.973, 9.884, 5.572], [5.726, 4.216, 5.972], [7.394, 2.097, 5.839], [3.8, 10.243, 7.8], [0.186, 1.531, 13.264], [7.485, 3.846, 7.888], [7.268, 5.69, 9.683], [7.238, 3.66, 6.276], [0.405, 1.994, 7.055], [0.671, 2.441, 10.886], [6.631, 5.901, 12.371], [1.698, 5.361, 8.042], [6.768, 0.158, 13.337], [2.68, 9.256, 8.423], [3.898, 3.97, 10.838], [2.918, 9.713, 11.402], [8.564, 1.851, 10.519], [7.784, 0.582, 7.902], [1.443, 4.853, 6.512], [3.001, 4.612, 6.001], [5.058, 3.877, 13.209], [8.394, 4.509, 5.497], [8.338, 4.94, 8.746], [3.43, 1.327, 7.696], [1.965, 6.646, 8.981], [0.536, 7.417, 9.038], [5.948, 9.154, 11.099], [4.382, 4.26, 8.299], [9.419, 4.217, 9.743], [0.031, 8.687, 8.168], [7.431, 8.528, 7.744], [2.254, 9.641, 9.931], [4.505, 9.863, 11.159], [6.602, 9.206, 12.593], [0.649, 3.451, 6.419], [0.347, 5.81, 5.708], [6.929, 9.887, 10.032], [4.195, 2.248, 6.608], [9.213, 5.822, 6.023], [9.158, 5.789, 7.65], [6.609, 4.467, 13.134], [9.852, 1.128, 6.175], [2.632, 8.304, 12.18], [1.392, 1.892, 12.266], [8.248, 0.815, 6.348], [3.086, 7.684, 8.362], [8.273, 8.459, 6.328], [10.147, 2.132, 8.451], [2.223, 6.72, 12.054], [4.589, 3.252, 9.586], [3.798, 1.894, 9.168], [7.149, 2.317, 11.166], [0.766, 6.518, 12.735], [5.837, 7.61, 10.667], [9.174, 1.13, 22.237], [5.25, 9.967, 22.938], [3.807, 2.125, 16.903], [3.977, 2.824, 24.136], [5.45, 6.287, 22.625], [0.548, 10.27, 20.402], [9.515, 8.042, 21.706], [2.293, 4.249, 20.338], [1.005, 4.738, 18.993], [8.98, 4.128, 18.143], [5.879, 0.967, 18.464], [2.87, 7.85, 23.882], [6.554, 9.379, 20.986], [1.082, 4.5, 22.442], [5.344, 2.754, 22.595], [7.804, 1.087, 23.774], [0.412, 6.496, 22.425], [3.05, 9.563, 16.175], [3.375, 9.821, 20.518], [10.401, 9.642, 18.517], [2.63, 4.503, 23.745], [3.431, 9.804, 24.33], [8.989, 3.961, 21.942], [7.232, 6.895, 21.632], [0.012, 2.698, 22.702], [3.107, 7.9, 20.275], [6.049, 8.235, 23.427], [6.898, 6.075, 24.123], [3.836, 4.407, 22.1], [6.364, 4.473, 22.218], [1.238, 6.592, 16.775], [8.764, 9.608, 23.736], [1.176, 8.445, 22.972], [8.116, 4.125, 19.993], [6.815, 7.293, 18.535], [6.987, 0.716, 20.073], [2.763, 7.782, 17.043], [8.025, 7.709, 23.297], [4.654, 6.412, 20.478], [9.173, 2.757, 24.255], [5.68, 2.464, 20.54], [1.499, 2.833, 24.308], [1.6, 6.258, 24.186], [1.154, 0.841, 22.767], [9.086, 5.977, 19.911], [7.971, 7.917, 19.969], [4.068, 7.89, 18.552], [8.987, 5.892, 16.314], [10.261, 9.937, 22.174], [3.904, 7.877, 22.224], [0.439, 4.042, 15.88], [8.349, 3.954, 16.232], [6.188, 0.144, 24.513], [5.12, 2.84, 18.654], [6.328, 4.533, 19.15], [1.175, 2.612, 20.93], [1.637, 8.43, 18.683], [10.104, 5.921, 18.041], [2.293, 0.931, 20.383], [10.231, 9.208, 14.289], [7.936, 4.401, 23.621], [9.531, 7.871, 18.342], [6.467, 1.026, 22.209], [1.807, 6.418, 20.918], [3.286, 2.502, 19.644], [6.698, 2.84, 24.104], [9.328, 6.133, 23.633], [3.854, 1.028, 22.26], [4.055, 6.115, 24.144], [5.205, 6.159, 18.581], [2.729, 1.223, 23.906], [1.328, 1.292, 15.465], [8.647, 8.175, 15.6], [8.307, 2.183, 19.854], [9.946, 0.7, 14.884], [2.546, 0.786, 16.7], [9.436, 8.35, 12.628], [3.723, 4.62, 18.468], [1.663, 0.678, 18.342], [10.011, 10.257, 16.64], [6.182, 7.451, 15.78], [6.508, 3.296, 16.952], [6.104, 1.736, 15.742], [8.495, 7.441, 11.112], [8.246, 0.331, 13.929], [9.025, 2.158, 15.626], [7.277, 4.526, 14.571], [8.587, 9.889, 19.498], [5.649, 0.239, 14.495], [0.62, 5.324, 14.366], [2.228, 4.226, 16.959]]}, "structure_after_r2SCAN": {"cell_angstrom": [10.5, 10.5, 30.0], "elements": "O O O Si O O O Si Si Si O O O O Si O O O O O O O O O O Si Si O O O Si Si O Si O O Si O O O Si Si Si O Si O O Si O O O O O O O O Si O Si O O Si Si O Si O Si Si O Si O O O Hf O O Hf O O Hf O O O Hf O O Hf Hf Hf O O Hf Hf O O O Hf Hf O O O O O O O Hf O Hf Hf Hf O O O O O O O Hf O O Hf O O Hf O Hf O O O Hf Hf O Hf O O O O O O O O Hf Hf O Hg O Ta Ta Hg O O O Hg O Hg O O O O O O Hg Hg", "tags": "1001110110101101100000101001101011100010000010100111001000101100001101112212211111121222211122112122221221111212122211112211211111112121122221211111111111111111111", "positions_angstrom": [[6.478, 1.241, 12.146], [8.244, 7.063, 5.487], [1.873, 1.411, 7.306], [3.603, 4.145, 12.422], [3.13, 5.664, 12.807], [2.331, 6.282, 10.487], [1.326, 9.439, 7.575], [7.062, 6.702, 10.913], [9.851, 2.677, 9.933], [7.905, 9.722, 8.782], [7.488, 3.576, 12.243], [9.821, 8.393, 6.765], [4.28, 7.164, 16.359], [2.409, 3.085, 12.801], [4.308, 3.884, 6.695], [2.249, 0.552, 12.082], [6.07, 2.85, 10.088], [9.495, 9.501, 9.112], [7.973, 9.884, 5.572], [5.726, 4.216, 5.972], [7.394, 2.097, 5.839], [3.8, 10.243, 7.8], [0.119, 1.605, 13.182], [7.485, 3.846, 7.888], [7.257, 5.728, 9.64], [7.238, 3.66, 6.276], [0.405, 1.994, 7.055], [0.69, 2.474, 10.842], [6.532, 5.951, 12.246], [1.698, 5.361, 8.042], [6.675, 0.198, 13.382], [2.68, 9.256, 8.423], [3.861, 3.983, 10.84], [2.912, 9.747, 11.401], [8.559, 1.906, 10.566], [7.784, 0.582, 7.902], [1.443, 4.853, 6.512], [3.001, 4.612, 6.001], [5.018, 3.948, 13.214], [8.394, 4.509, 5.497], [8.338, 4.94, 8.746], [3.43, 1.327, 7.696], [1.965, 6.646, 8.981], [0.536, 7.417, 9.038], [5.934, 9.222, 11.096], [4.382, 4.26, 8.299], [9.409, 4.234, 9.756], [0.031, 8.687, 8.168], [7.431, 8.528, 7.744], [2.255, 9.646, 9.934], [4.497, 9.94, 11.175], [6.57, 9.253, 12.607], [0.649, 3.451, 6.419], [0.347, 5.81, 5.708], [6.951, 9.936, 10.05], [4.195, 2.248, 6.608], [9.213, 5.822, 6.023], [9.158, 5.789, 7.65], [6.54, 4.58, 13.088], [9.852, 1.128, 6.175], [2.648, 8.33, 12.183], [1.377, 1.928, 12.224], [8.248, 0.815, 6.348], [3.086, 7.684, 8.362], [8.273, 8.459, 6.328], [10.147, 2.132, 8.451], [2.208, 6.761, 12.022], [4.574, 3.262, 9.594], [3.798, 1.894, 9.168], [7.143, 2.373, 11.215], [0.697, 6.612, 12.594], [5.803, 7.698, 10.601], [8.743, 1.66, 22.182], [4.819, 10.497, 22.883], [3.564, 2.443, 16.895], [3.545, 3.354, 24.08], [5.018, 6.818, 22.57], [0.32, 10.668, 20.408], [9.094, 8.565, 21.656], [1.903, 4.762, 20.406], [0.759, 5.312, 18.909], [8.554, 4.75, 18.02], [5.57, 1.409, 18.518], [2.438, 8.38, 23.827], [6.315, 9.904, 20.932], [0.651, 5.03, 22.387], [4.912, 3.284, 22.54], [7.372, 1.618, 23.718], [-0.019, 7.026, 22.37], [2.643, 10.051, 16.098], [3.096, 10.345, 20.396], [10.146, 10.1, 18.526], [2.198, 5.033, 23.69], [2.999, 10.335, 24.275], [8.535, 4.433, 21.89], [6.809, 7.402, 21.572], [-0.42, 3.228, 22.647], [2.704, 8.425, 20.198], [5.618, 8.766, 23.372], [6.467, 6.605, 24.068], [3.405, 4.937, 22.044], [5.933, 5.003, 22.163], [0.874, 7.127, 16.613], [8.332, 10.138, 23.68], [0.744, 8.975, 22.917], [7.642, 4.534, 19.968], [6.456, 7.778, 18.546], [6.755, 1.267, 20.067], [2.489, 8.261, 16.907], [7.594, 8.239, 23.242], [4.167, 6.842, 20.412], [8.741, 3.287, 24.2], [5.622, 3.144, 20.443], [1.068, 3.363, 24.252], [1.169, 6.789, 24.131], [0.722, 1.371, 22.712], [8.766, 6.369, 19.957], [7.597, 8.475, 19.974], [3.685, 8.347, 18.475], [8.346, 6.65, 16.263], [9.83, 10.468, 22.119], [3.472, 8.407, 22.169], [-0.155, 4.628, 15.926], [8.135, 4.16, 16.163], [5.756, 0.674, 24.458], [4.823, 3.304, 18.556], [5.989, 5.027, 18.868], [0.804, 3.132, 20.88], [1.327, 8.897, 18.568], [9.734, 6.391, 18.171], [1.996, 1.454, 20.378], [10.342, 9.468, 14.033], [7.505, 4.931, 23.565], [9.22, 8.347, 18.419], [6.036, 1.556, 22.154], [1.398, 6.95, 20.892], [3.035, 3.101, 19.719], [6.266, 3.37, 24.048], [8.897, 6.663, 23.578], [3.422, 1.558, 22.204], [3.624, 6.646, 24.089], [4.824, 6.642, 18.555], [2.298, 1.754, 23.851], [1.016, 1.986, 15.49], [9.449, 8.125, 15.34], [8.127, 2.702, 19.667], [9.804, 0.992, 14.838], [2.179, 1.265, 16.695], [9.407, 8.588, 12.419], [3.496, 5.047, 18.062], [1.331, 1.237, 18.365], [10.026, 10.534, 16.508], [6.311, 7.13, 16.031], [6.341, 3.457, 16.842], [5.888, 1.79, 15.77], [8.45, 7.505, 11.05], [8.142, 0.342, 14.032], [8.784, 2.402, 15.512], [7.194, 4.858, 14.522], [8.34, 10.439, 19.488], [5.526, 0.28, 14.503], [0.311, 5.516, 14.211], [1.818, 4.72, 16.853]]}, "run_times": ["melt and quench of 2 cells with the learned potential PET-MAD, 64 runs (163 atoms): 2,090 to 4,747 s each on 4 vCPUs (AMD EPYC, Intel Xeon).", "r²SCAN relaxation, 121 runs (163 atoms): 178 to 1,068 s each on 16 vCPUs (AMD EPYC, Intel Xeon).", "HSE06 single point, 3 runs (163 atoms): 569 to 988 s each on 16 vCPUs (AMD EPYC, Intel Xeon)."]}